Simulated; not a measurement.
{"formula": "Sr2ScSb2", "space_group": "Ibam", "property": "Bader charges", "method": {"name": "r²SCAN+rVV10, with Bader's analysis of the density", "program": "our DFT code", "known_error": "In our tests on over 100 crystals, our DFT code's and VASP's mean charges of an element differed by 0.01 e in the median, and by about 0.3 e at most, in perchlorates, where our DFT code's match a calculation with all the electrons."}, "notes": ["A Bader charge is not an oxidation state: in a salt it's usually smaller, and in an alloy it also counts how the atoms share the space.", "Our own script averages the atoms' charges, and gives any maximum of the density on a bond between two like atoms of a non-metal or metalloid to those atoms.", "The values leave out spin–orbit coupling.", "The remaining notes are on the crystal's structure and ground state.", "r²SCAN+rVV10 can choose the wrong magnetic order, or give one to a crystal that really has none."], "caution": "The crystal's structure or ground state is in some doubt; see the notes after the results.", "structure": {"cell": {"a": 7.57, "b": 13.658, "c": 6.709}, "sites": [["Sr", "8j", 0.173, 0.3545, 0], ["Sc", "4a", 0, 0, 0.25], ["Sb", "8j", 0.2336, 0.1137, 0]], "relaxed_in": "r²SCAN+rVV10", "starting_structure": "a calculated one from the Alexandria database"}, "values": {"mean_charges_e": {"Sr": 1.4, "Sc": 1.27, "Sb": -2.03}, "mean_basin_volumes_Å3": {"Sr": 22.7, "Sc": 14.8, "Sb": 56.6}}, "ground_state": {"method": "r²SCAN+rVV10", "program": "our DFT code", "energy_above_hull_meV_per_atom": 74, "magnetic_order": "antiferromagnetic"}, "notes_on_the_results": {"notes": ["The remaining notes are on the crystal's structure and ground state.", "Calculated moments can open a gap as narrow as this crystal's in one that is really a metal, as r²SCAN's do in TaSe₂, though a real gap may also be wider."]}, "run_times": {"this_property": ["Our DFT code, r²SCAN+rVV10 single point with Bader charges (20 atoms, 128 k-points, spin-polarised): 68 s on 16 vCPUs (Intel Xeon)."]}}